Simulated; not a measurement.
{"formula": "Y3Co7Ga2", "space_group": "R-3m", "property": "altermagnetism and spin splitting", "method": {"name": "r²SCAN", "program": "dft", "known_error": "Its classing of a given order agreed with a second analysis for all 137 antiferromagnets in our tests, so it is as sure as the calculated order and structure."}, "notes": ["The remaining notes are on the crystal's structure and ground state.", "r²SCAN puts the magnetic metals Cr, Fe and Co too low in energy beside many of their compounds, so one that has been made can seem unstable, most of all where that element is among its competing phases.", "r²SCAN can give a metal moments that are too large, or that the real one lacks, and can choose the wrong order."], "values": {"is_altermagnet": false, "largest_spin_moment_within_a_sphere_μB": 1.83}, "structure": {"cell": {"a": 5.158, "c": 23.656}, "sites": [["Y", "3a", 0, 0, 0], ["Y", "6c", 0, 0, 0.1403], ["Co", "3b", 0, 0, 0.5], ["Co", "18h", 0.1643, 0.8357, 0.4165], ["Ga", "6c", 0, 0, 0.3312]], "relaxed_in": "r²SCAN", "starting_structure": "a calculated one from the Alexandria database"}, "ground_state": {"method": "r²SCAN", "program": "dft", "energy_above_hull_meV_per_atom": 84, "magnetic_order": "antiferromagnetic"}, "notes_on_the_results": {"notes": ["In the calculated order, spins are parallel out to 2.61 Å, and opposed in all of the Co2–Co2 pairs at 3.94 Å and in none at 4.21 Å. An element's sites are numbered as they come in the structure. The real crystal's pattern can be another.", "It isn't an altermagnet, since a translation takes one spin's atoms to the other's, which makes the two spins' bands the same at every k-point. None of the orders that were searched is one."]}}